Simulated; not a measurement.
{"material": "A free film of tetragonal (P4₂/nmc) ZrO2 with (110) faces, 6 layers of cations thick, with its lattice free, bare", "series": ["A free film of tetragonal (P4₂/nmc) ZrO2 with (110) faces, 6 layers of cations thick, bare. What changes is the strain.", "A free film of a compound in the phase tetragonal (P4₂/nmc) with (110) faces, 6 layers of cations thick, with its lattice free, bare. What changes is the compound.", "A free film of ZrO2 with faces that come from the fluorite cube's {100}, 6 layers of cations thick, with its lattice free, bare. What changes is the phase and its face.", "A free film of tetragonal (P4₂/nmc) ZrO2 with (110) faces, with its lattice free, bare. What changes is the thickness."], "method": "Plane-wave PAW DFT in VASP 6.6.1, with static nuclei and a 600 eV cutoff, on a neutral periodic film of Zr12O24 with 14 Å of vacuum and a dipole correction. It was cut from the crystal's r²SCAN+rVV10 structure (indexed on a cell of 3.595, 3.595 and 5.204 Å at 90.0°, 90.0° and 90.0°), with a face of 5.084 × 5.204 Å at 90.0°. Energies are on a 2×2 k-mesh that is shifted off Γ. Levels are on a 2×2 one with Γ, which can miss a band's edge, and so are HSE06's energies, as differences from r²SCAN+rVV10's. One-shot HSE06 is HSE06's energy and levels on r²SCAN+rVV10's orbitals, without self-consistency. There is no vibrational energy, substrate or electrode. It began as the film that was found at that lattice with the help of the learned potential PET-MAD, whose search is in its own record, and r²SCAN+rVV10 then relaxed its atoms and its face's cell, with steps from PET-MAD. Areas are those before that, and its bonds are compared with the crystal's with that strain undone. Every atom was free, with no symmetry. The other functionals' values are single points on that structure and on its crystal's. By our own marks, a film keeps its phase if at most a twentieth of its middle layers' bonds break, as few are new, and as vectors they lie within 0.3 Å of the crystal's on average, and keep 40% of the differences between their lengths. A bond that moves by over 1.2 Å counts as broken.", "known_errors": ["r²SCAN+rVV10's bare surface energies, as means over Wulff shapes, against 17 measured on oxides, nearly all by calorimetry on powders: 28% off on average (our mark is 25%), and 7 are too large in size; the changes between them are 79% off (mark 50%), and 37 of 49 go the right way. This missed our marks. The measurements disagree too: monoclinic ZrO2 has 3.45 J/m² by its heat of solution (Radha et al., 2009), and 1.93 by that of adsorbing water (Drazin and Castro, 2015).", "r²SCAN+rVV10's shifts of the outer atoms, against 18 from diffraction on TiO2, Al2O3, MgO and ZnO: 64% off on average (our mark is 40%), and 12 are too large in size; 16 of 18 have the right sign. This missed our marks.", "The crystals' ionisation energies in HSE06, one-shot or self-consistent, against 9 from photoemission on oxides and GaN: 7% off on average (our mark is 10%), and 3 are too large in size; the changes between them are 71% off (mark 50%), and 24 of 27 go the right way. This missed our marks.", "A search with twice the effort, from another seed, found a lower form, by over 0.02 J/m², in 0 of 40 bare films that keep their phase. The largest gain was 0.00 J/m², or 0% of their mean surface energy.", "The records give the forms so found, but a film with no such start may have missed as much.", "In PBEsol, Quantum ESPRESSO's energies for each area differ from VASP's by 1.1% on average, in 82 of our bare films.", "On average over the 319 of our bare ZrO2 films that had both, one-shot HSE06 differs from self-consistent HSE06 by 0.2% in the energy for each area, +0.05 eV (+0.6%) in the ionisation energy and +0.12 eV (+2.4%) in the gap."], "doubts": ["Some of these results are doubtful; see the notes after them."], "thickness_at_the_crystal's_density_nm": 1.53, "energies": {"about": "The film's energy over that of its crystal, for the area of its two faces, so it's their mean.", "surface_energy_J_per_m2": {"r²SCAN+rVV10": 2.044, "r²SCAN": 1.809, "PBEsol": 1.707, "LDA": 1.948, "one-shot HSE06": 1.678, "HSE06": 1.677, "spread_as_percent_of_the_main_value": 18}, "the_compound's_usual_phase": "monoclinic (P2₁/c)", "the_film's_energy_over_that_phase's_crystal_meV_per_cation": {"r²SCAN+rVV10": 623.5, "r²SCAN": 577.7, "PBEsol": 548.4, "LDA": 590.7, "one-shot HSE06": 558.4, "HSE06": 556.8}, "its_own_crystal's_part_of_that_meV_per_cation": {"r²SCAN+rVV10": 60.9, "r²SCAN": 79.8, "PBEsol": 78.7, "LDA": 54.7, "one-shot HSE06": 96.6, "HSE06": 95.3}}, "r²SCAN+rVV10_stress": {"principal_strains_percent": [-0.79, -2.32], "energy_gained_by_freeing_the_lattice_meV_per_cation": 25.5}, "levels_eV": {"the_top's_vacuum_over_the_bottom's": {"r²SCAN+rVV10": -0.01, "r²SCAN": -0.01, "PBEsol": -0.01, "LDA": -0.01, "HSE06": -0.02}, "about_the_edges": "Against the vacuum beside each face. The film's own edges are its last filled and first empty levels, wherever in the film they lie. The crystal's edges are those of the bulk, placed by the mean potential at the middle layers' cations, so they leave out surface states and confinement.", "the_film's_own_edges": {"r²SCAN+rVV10": {"top": {"ionisation_energy": 7.64, "electron_affinity": 3.85}, "bottom": {"ionisation_energy": 7.65, "electron_affinity": 3.86}, "gap": 3.79}, "one-shot HSE06": {"top": {"ionisation_energy": 8.41, "electron_affinity": 3.4}, "bottom": {"ionisation_energy": 8.42, "electron_affinity": 3.41}, "gap": 5.01}, "HSE06": {"top": {"ionisation_energy": 8.37, "electron_affinity": 3.48}, "bottom": {"ionisation_energy": 8.39, "electron_affinity": 3.5}, "gap": 4.89}}, "the_crystal's_edges": {"r²SCAN+rVV10": {"top": {"ionisation_energy": 8.18, "electron_affinity": 3.6}, "bottom": {"ionisation_energy": 8.2, "electron_affinity": 3.62}, "gap": 4.58}, "one-shot HSE06": {"top": {"ionisation_energy": 8.9, "electron_affinity": 3.11}, "bottom": {"ionisation_energy": 8.92, "electron_affinity": 3.12}, "gap": 5.79}, "HSE06": {"top": {"ionisation_energy": 8.93, "electron_affinity": 3.23}, "bottom": {"ionisation_energy": 8.95, "electron_affinity": 3.25}, "gap": 5.7}}}, "r²SCAN+rVV10_structure": {"about": "Coordinations are Hoppe's effective ones, with their weighted bond lengths. An anion's charge is Bader's, with its hydrogens'. A face's anions are those down to 1.2 Å under its outer layer of cations.", "space_group_within_0.05_A": "P222_1", "its_cut_leaves_two_like_faces": true, "the_crystal": {"coordination": 6.7, "bond_A": 2.156, "bader_charge_e": 2.69, "anions": ["8 O on 4 cations at 2.23 Å, -1.34 e"]}, "layers_of_cations_from_the_top": {"coordination": [4.9, 6.6, 6.9, 6.9, 6.5, 4.9], "bond_A": [2.073, 2.149, 2.159, 2.159, 2.149, 2.073], "bader_charge_e": [2.6, 2.68, 2.68, 2.68, 2.68, 2.6]}, "spacings_between_them_A": [2.628, 2.585, 2.573, 2.586, 2.625], "their_changes_from_the_crystal's_percent": [3.4, 1.7, 1.2, 1.7, 3.3], "each_face's_anions_and_any_foreign_ones_inside": {"top": ["2 O on 2 cations at 2.03 Å, -1.27 e", "2 O on 4 cations at 2.24 Å, -1.34 e"], "bottom": ["2 O on 2 cations at 2.03 Å, -1.26 e", "2 O on 4 cations at 2.24 Å, -1.34 e"]}, "cell_A": [[5.044, -0.002, 0.0], [-0.002, 5.083, 0.0], [0.0, 0.0, 28.9]], "fractional_positions": {"O": "0.2511 0.7545 0.7582; 0.7489 0.2479 0.7582; 0.7515 0.7402 0.6909; 0.2483 0.2621 0.6909; 0.2445 0.7640 0.6694; 0.7553 0.2383 0.6693; 0.7605 0.7822 0.5955; 0.2401 0.2199 0.5955; 0.2490 0.7136 0.5837; 0.7518 0.2884 0.5837; 0.2501 0.8017 0.5000; 0.7501 0.7118 0.5000; 0.7505 0.1995 0.5000; 0.2505 0.2895 0.5000; 0.2520 0.7129 0.4163; 0.7485 0.2882 0.4163; 0.7403 0.7818 0.4045; 0.2601 0.2193 0.4045; 0.2550 0.7630 0.3307; 0.7450 0.2380 0.3307; 0.7480 0.7395 0.3091; 0.2519 0.2614 0.3091; 0.2486 0.7536 0.2419; 0.7510 0.2471 0.2418", "Zr": "0.5000 0.5011 0.7259; 0.0000 0.0011 0.7239; 0.5001 0.0008 0.6345; 0.0002 0.5009 0.6334; 0.0002 0.0008 0.5461; 0.5000 0.5007 0.5429; 0.0001 0.5006 0.4571; 0.5001 0.0006 0.4539; 0.5001 0.5006 0.3666; 0.0001 0.0006 0.3655; 0.4999 0.0004 0.2762; 0.9998 0.5003 0.2742"}}, "notes_on_the_results": {"doubts": ["It isn't the lowest form, as even at the crystal's own lattice a film that we count as having left this phase lies 0.45 J/m² lower in r²SCAN+rVV10."]}, "run_times": ["a crystal's r²SCAN+rVV10 relaxation in VASP, with steps from PET-MAD, 10 runs (12 to 24 atoms): 274 to 1,537 s each on 16 vCPUs (AMD EPYC, Intel Xeon).", "a search of the faces with the learned potential PET-MAD, 2 runs (36 atoms): 191 to 454 s each on 16 vCPUs (Intel Xeon).", "a film's r²SCAN+rVV10 relaxation in VASP, with steps from PET-MAD, 4 runs (36 atoms): 524 to 1,263 s each on 16 vCPUs (AMD EPYC, Intel Xeon).", "relaxations with the learned potential PET-MAD, 4 runs (36 atoms): 49 to 82 s each on 8 vCPUs (AMD EPYC, Intel Xeon).", "a film's single points in VASP, in r²SCAN+rVV10, r²SCAN, PBEsol and the LDA, with Bader's charges by critic2 (36 atoms): 451 s on 16 vCPUs (Intel Xeon).", "a film's one-shot HSE06 single point in VASP, after one in r²SCAN+rVV10 (36 atoms): 313 s on 16 vCPUs (Intel Xeon).", "a film's HSE06 single point in VASP, after one in r²SCAN+rVV10 (36 atoms): 3,258 s on 32 vCPUs (AMD EPYC).", "a crystal's single points in VASP, in r²SCAN+rVV10, r²SCAN, PBEsol and the LDA, with Bader's charges by critic2 (12 atoms): 221 s on 8 vCPUs (AMD EPYC).", "a crystal's one-shot HSE06 single point in VASP, after one in r²SCAN+rVV10, 3 runs (12 atoms): 158 to 197 s each on 8 vCPUs (AMD EPYC).", "a crystal's HSE06 single point in VASP, after one in r²SCAN+rVV10 (12 atoms): 736 s on 16 vCPUs (AMD EPYC).", "a crystal's single points in VASP, in r²SCAN+rVV10, r²SCAN, PBEsol and the LDA, with Bader's charges by critic2, 2 runs (12 atoms): 155 to 179 s each on 16 vCPUs (AMD EPYC).", "a crystal's HSE06 single point in VASP, after one in r²SCAN+rVV10, 2 runs (12 atoms): 952 to 1,148 s each on 32 vCPUs (AMD EPYC).", "a crystal's r²SCAN+rVV10 relaxation in VASP, with steps from PET-MAD, 2 runs (12 atoms): 330 to 446 s each on 8 vCPUs (Intel Xeon)."]}